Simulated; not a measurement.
{"formula": "Ba2ZnMoO6", "space_group": "Fm-3m", "property": "point defect", "of": {"defect": "Zn on Mo's site"}, "method": {"name": "HSE06 supercell at one k-point, with the atoms held where r²SCAN left them after a search in PBEsol, and corrected for its size", "program": "VASP 6.6.1, with our DFT code for the band gap and the permittivities, and pydefect 0.10.1 for the correction", "known_error": "This sort of defect wasn't checked systematically, but donors' levels deeper than 0.1 eV were 0.3 eV from measured ones on average, and anion vacancies' 0.5 eV."}, "notes": ["VASP then ran HSE06 on six of the defect's structures and on the perfect cell, with the atoms held. Those are the states that were stable in r²SCAN or might become so, and the hybrid hasn't tested any other charge. The valence-band top is the perfect cell's highest level, moved by r²SCAN's step from its k-point to the true top, and the gap of 3.6 eV is HSE06's by our DFT code.", "Each charge's spin was chosen at a k-point that splits degenerate levels, and in PBEsol unless another came close there, so a higher one may be the true one. Only the nearest neighbours are listed, so longer bonds may be left out.", "In such a compound of Mo, HSE06's gap may be too wide as well as too narrow, and the levels' depths err with it.", "The remaining notes are on the crystal's structure and ground state.", "The gap in r²SCAN is typically 20 to 30% too narrow, by our tests."], "caution": "Some of these results are doubtful; see the notes after them.", "structure": {"cell": {"a": 8.111}, "sites": [["Ba", "8c", 0.25, 0.25, 0.25], ["Zn", "4a", 0, 0, 0], ["Mo", "4b", 0.5, 0.5, 0.5], ["O", "24e", 0.2626, 0, 0]], "relaxed_in": "r²SCAN", "starting_structure": "a calculated one from the Materials Cloud three-dimensional crystals database, as copied in the data set Massive Atomic Diversity"}, "values": {"host_band_gap_eV": 3.62, "stable_charges": null, "transition_levels": [{"charges": "+2/+1", "above_valence_band_eV": null, "below_conduction_band_eV": null}, {"charges": "+1/-1", "above_valence_band_eV": null, "below_conduction_band_eV": null}, {"charges": "-1/-2", "above_valence_band_eV": null, "below_conduction_band_eV": null}, {"charges": "-2/-4", "above_valence_band_eV": null, "below_conduction_band_eV": null}]}, "ground_state": {"method": "r²SCAN", "program": "our DFT code", "energy_above_hull_meV_per_atom": 0, "magnetic_order": "none"}, "notes_on_the_results": {"notes": ["Charges from +2 to −4 were calculated, in a supercell of 60 atoms whose images lie 9.9 Å apart. There, at one mean-value k-point, away from Γ, VASP relaxed 26 defect structures with PBEsol, and then, with r²SCAN, the best at each charge that the defect held. A relaxation stops, often at its first step in the second functional, once it is predicted to gain under 4 meV more in the first or 8 meV in the second, and that gain is counted. One that runs out of steps may have up to 50 meV left. The size correction (after Kumagai and Oba) uses a static permittivity of 39.", "The study in r²SCAN has these doubts. The energy at a charge of +2 turns on whether one of its orbitals shifts with a band edge from r²SCAN to HSE06, so neither that nor its levels are settled. The closed shell at a charge of 0 came out unstable beside a stable open one, from whose structure it wasn't started. So a lower form or spin of it may have been missed, and its energy and levels aren't settled. That charge may be the lowest in mid-gap, so the energy there isn't settled. Whether a charge more positive than −3 is stable isn't known, since that turns on an energy that this method can't give. The hybrid ran only on its structures, so a level beside a charge of 0 isn't settled here either.", "As the Fermi level rises through the gap, the defect's charge seems to go from +2 to +1, then −1, then −2, then −4. (+2/+1) isn't settled, and came out 0.29 eV above the valence-band top and 3.34 eV below the conduction-band bottom. (+1/−1) isn't settled, and came out 1.24 eV above the valence-band top and 2.39 eV below the conduction-band bottom. It takes more than one electron at once (negative U), and there the charge 0 lies 0.39 eV higher. (−1/−2) isn't settled, and came out 1.38 eV above the valence-band top and 2.24 eV below the conduction-band bottom. (−2/−4) isn't settled: at a charge of −3, the search for a trapped hole found only one that has at most a quarter of its orbital on any one atom, and whose depth this method can't give. Such a carrier can still be a small polaron that one atom shares with its neighbours. By r²SCAN or r²SCAN+rVV10, with the self-interaction taken out, most that we examined had over two thirds of their orbital on seven atoms. Whatever that state's energy, the charges −2 and −4 cross 1.73 eV above the valence-band top and 1.90 eV below the conduction-band bottom. The charge of −2 may not be stable at all, since the state at a charge of −3 may lie lower.", "Counting from the valence-band top, the study from r²SCAN's energies, in the same gap, has (+2/+1) at 0.77 eV; (+1/−1) at 1.08 eV; (−1/−2) at 1.53 eV; (−2/−4) unsettled at 2.13 eV. Not all of that study's levels are settled.", "At a charge of −4, it has 6 O at 2.11 Å, where Mo had 6 O at 1.93 Å. At a charge of −2, with two unpaired electrons and 73% of the atoms' spin on six O and one Zn, it has 6 O at 2.06 Å, where Mo had 6 O at 1.93 Å. At a charge of −1, with three unpaired electrons and 71% of the atoms' spin on six O, it has 6 O at 2.03 to 2.06 Å, where Mo had 6 O at 1.93 Å. At a charge of +1, with three unpaired electrons and 78% of the atoms' spin on six O, it has 6 O at 1.88 to 2.10 Å, where Mo had 6 O at 1.93 Å, and lies 0.3 Å off the site, and two O have formed a bond of 1.46 Å. At a charge of +2, with four unpaired electrons and 77% of the atoms' spin on six O, it has 6 O at 1.87 to 2.08 Å, where Mo had 6 O at 1.93 Å, and lies 0.3 Å off the site, and 2 O atoms have moved 0.6 to 0.7 Å off their sites, and two O have formed a bond of 1.44 Å.", "At a charge of +2, HSE06 leaves a force of 1.4 eV/Å, net of any in the perfect cell, on an atom, so that state might gain up to some tenths of an eV by relaxing.", "That near the valence-band top, and at so high a charge, (+2/+1) may not lie in the gap at all, given the error of the correction for the cell's size."]}, "run_times": {"this_property": ["Our DFT code, r²SCAN single point (10 atoms, 4×4×4 k-mesh): 4 s on 4 vCPUs (Intel Xeon 6975P-C).", "Our DFT code, HSE06 single point with band energies (10 atoms, 4×4×4 k-mesh, bands at 2 k-points): 24 s on 16 vCPUs (AMD EPYC).", "Our DFT code, r²SCAN single point with band energies (10 atoms, 5×5×5 k-mesh, bands at 4 k-points): 4 s on 4 vCPUs (AMD EPYC).", "Our DFT code, r²SCAN DFPT Γ-point phonons, permittivity and Born charges with their ground state (10 atoms, 5×5×5 k-mesh, further k-points of its own for the field's response): 19 s on 16 vCPUs (AMD EPYC).", "pydefect, finite-size charge corrections, 41 runs: 2 to 3 s each on 4 vCPUs, summing to 85 s.", "Its runs, timed or not, include those on the perfect crystal, and the semilocal search for the defect's structures."]}}